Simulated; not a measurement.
{"formula": "Rb4NaTl3Br8", "space_group": "R-3m", "property": "effective masses", "method": {"name": "r²SCAN+rVV10 without spin–orbit coupling or phonons, as the bare bands' conductivity masses, averaged over each edge's carriers at 300 K", "program": "The DFT code and BoltzTraP2 26.3.1"}, "notes": ["A carrier's mass is the harmonic mean over directions.", "The distance to the next band is the least at one k-point, among the states within 0.1 eV of the edge.", "Spin–orbit coupling on its heavy atoms can change the masses markedly.", "The calculated cell is nearly 4 copies of a smaller one. That folds the bands, so the next band can be the same one, brought from another wavevector.", "The remaining notes are on the crystal's structure and ground state.", "Without spin–orbit coupling, the gap in r²SCAN+rVV10 of a halide of Tl or Pb is typically about 10% too narrow.", "With spin–orbit coupling a gap in r²SCAN+rVV10 is usually too narrow, so it needn't be nearer the real one than the gap without."], "caution": "Some of these results are doubtful; see the notes after them.", "structure": {"cell": {"a": 9.44, "c": 22.911}, "sites": [["Rb", "3a", 0, 0, 0], ["Rb", "9e", 0.5, 0, 0], ["Na", "3b", 0, 0, 0.5], ["Tl", "9d", 0.5, 0, 0.5], ["Br", "6c", 0, 0, 0.2478], ["Br", "18h", 0.1588, 0.8412, 0.5771]], "relaxed_in": "r²SCAN+rVV10", "starting_structure": "a calculated one from the Alexandria database"}, "values": {"electron_mass_mₑ": 0.53, "electron_masses_by_direction_mₑ": {"in the ab plane": 0.44, "along c": 0.98}, "electron_density_of_states_mass_mₑ": 0.55, "effective_density_of_conduction_states_at_300_K_per_cm3": 1e+19, "distance_to_the_next_conduction_band_eV": 0.61, "hole_mass_mₑ": 3.1, "hole_masses_by_direction_mₑ": {"in the ab plane": 2.6, "along c": 5.4}, "hole_density_of_states_mass_mₑ": 8.8, "effective_density_of_valence_states_at_300_K_per_cm3": 6.6e+20, "distance_to_the_next_valence_band_eV": 0.0}, "ground_state": {"method": "r²SCAN+rVV10", "program": "dft", "energy_above_hull_meV_per_atom": 32, "magnetic_order": "none"}, "notes_on_the_results": {"notes": ["Two bands meet at the valence top, to within 5 meV."], "on_the_method": {"known_error": "We have no test on bands as narrow as its holes', whose masses depend strongly on the functional, and whose real carriers often hop as small polarons."}}, "run_times": {"this_property": ["r²SCAN+rVV10 single point with band energies, 5 runs (16 atoms, 16 k-points): from 9 s (bands at 16 k-points) to 37 s (bands at 320 k-points) on 16 vCPUs (Intel Xeon), summing to 2.2 min.", "r²SCAN+rVV10 single point with band energies (16 atoms, 16 k-points, bands at 12 k-points): 13 s on 4 vCPUs (Intel Xeon).", "BoltzTraP2, band interpolation and Boltzmann transport (16 atoms, 4 bands, 353 irreducible k-points): 5 s on 4 vCPUs (Intel Xeon).", "Together these used 37 vCPU-minutes."]}}